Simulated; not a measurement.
{"formula": "LaCoB3O7", "space_group": "Cmme", "property": "Bader charges", "method": {"name": "r²SCAN+U (U = 2.3 eV on Co), with Bader's analysis of the density", "program": "our DFT code", "known_error": "In our tests on over 100 crystals, our DFT code's and VASP's mean charges of an element differed by 0.01 e in the median, and by about 0.3 e at most, in perchlorates, where our DFT code's match a calculation with all the electrons."}, "notes": ["Sites are numbered by element in the order of the structure's list, and are given only where an element's atoms differ by 0.05 e or more.", "A Bader charge is not an oxidation state: in a salt it's usually smaller, and in an alloy it also counts how the atoms share the space.", "Our own script averages the atoms' charges, and gives any maximum of the density on a bond between two like atoms of a non-metal or metalloid to those atoms.", "The remaining notes are on the crystal's structure and ground state.", "In our tests on oxides, the gap in r²SCAN with a U missed measured ones by 0.5 eV on average, and was about as often too wide as too narrow.", "r²SCAN+U can choose the wrong magnetic order, or give one to a crystal that really has none."], "structure": {"cell": {"a": 8.038, "b": 11.854, "c": 4.652}, "sites": [["La", "4e", 0.25, 0.25, 0], ["Co", "4c", 0, 0, 0], ["B", "4b", 0.25, 0, 0.5], ["B", "8m", 0, 0.1352, 0.4601], ["O", "4g", 0, 0.25, 0.3262], ["O", "8m", 0, 0.14, 0.7624], ["O", "16o", 0.1476, 0.0764, 0.321]], "relaxed_in": "r²SCAN+U (U = 2.3 eV on Co)", "starting_structure": "a guess, made by putting other elements into another crystal's structure, and relaxing or resizing it with learned potentials"}, "values": {"mean_charges_e": {"La": 2.27, "Co": 1.39, "B": 2.43, "O": -1.56}, "charges_of_unlike_sites_e": {"O1": -1.58, "O2": -1.52, "O3": -1.58}, "mean_basin_volumes_Å3": {"La": 17.9, "Co": 9.1, "B": 1.2, "O": 11.5}}, "ground_state": {"method": "r²SCAN+U", "program": "our DFT code", "energy_above_hull_meV_per_atom": 0, "magnetic_order": "antiferromagnetic"}, "run_times": {"this_property": ["Our DFT code, r²SCAN+U single point with Bader charges (48 atoms, 96 k-points, spin-polarised): 54 s on 16 vCPUs (AMD EPYC)."]}}